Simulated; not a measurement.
{"formula": "Fe5IrSi2", "space_group": "P-4m2", "property": "orbital make-up of the electronic states", "method": {"name": "r²SCAN, with Löwdin's projections of the states", "program": "our DFT code", "known_error": "In our tests on 61 crystals, our DFT code and VASP agreed within 0.05 eV on a centre and 1 point on a share nine times in ten, but another choice of orbitals often changes a share by 10 to 60% of itself, and typically moves a centre by 0.1 eV, or by 0.3 for an early metal's d and 0.7 for a metal's p."}, "notes": ["Our DFT code projects the states on free atoms' orbitals, made orthogonal by Löwdin's method, and our own script averages over energy, so counts and shares are approximate.", "A shell's centre is the mean energy of the middle 80% of its filled states, over all its element's atoms, and its marks are the means around their 10% and 90% points. Its count includes its share of the bonds, so a formally empty shell has one too.", "Energies are from the Fermi level, and states are counted down to −12 eV, or −17 for Si 3p. A shell may have gaps between its marks, so its centre is a mean and needn't be a level. Weight in a distant band can pull a mark far out, and the centre too.", "Densities of states are of both spins, and are converged to about 5%, except beside narrow peaks and in dips. Those at the Fermi level are averaged over about 0.1 eV, so beside a steep edge they take in its tail.", "The rest of the states lies in shells that aren't named, such as most elements' outer s, or in no orbital, as between the atoms. Most metals' empty p shells aren't projected on, so their neighbours' counts and shares take in part of that weight.", "These states are calculated without spin–orbit coupling, which would split Ir 5d.", "The remaining notes are on the crystal's structure and ground state.", "r²SCAN puts the magnetic metals Cr, Fe and Co too low in energy beside many of their compounds, so one that has been made can seem unstable, most of all where that element is among its competing phases.", "r²SCAN can give a metal moments that are too large, or that the real one lacks, and can choose the wrong order."], "structure": {"cell": {"a": 4.045, "c": 5.697}, "sites": [["Fe", "1a", 0, 0, 0], ["Fe", "1b", 0.5, 0.5, 0], ["Fe", "1c", 0.5, 0.5, 0.5], ["Fe", "2g", 0, 0.5, 0.2327], ["Ir", "1d", 0, 0, 0.5], ["Si", "2g", 0, 0.5, 0.7551]], "relaxed_in": "r²SCAN", "starting_structure": "a calculated one from the Open Quantum Materials Database"}, "values": {"filled_shells": {"Fe 3d": {"electrons_per_atom": 6.8, "centre_eV": -2.62, "lower_mark_eV": -5.1, "upper_mark_eV": -0.8}, "Ir 5d": {"electrons_per_atom": 8.2, "centre_eV": -4.03, "lower_mark_eV": -6.5, "upper_mark_eV": -1.3}, "Si 3p": {"electrons_per_atom": 3.1, "centre_eV": -5.0, "lower_mark_eV": -7.3, "upper_mark_eV": -1.9}}, "states_at_the_fermi_level_per_eV_per_atom": 0.62, "mean_states_per_eV_per_atom_in_ranges_from_the_fermi_level": {"−1.5 to 0 eV": 0.88, "−0.3 to 0 eV": 0.6, "0 to 0.3 eV": 0.55, "0 to 1.5 eV": 0.5}, "shares_at_the_fermi_level_percent": {"Fe 3d": 71, "Ir 5d": 11, "Si 3p": 8, "the rest": 10}, "states_at_the_fermi_level_per_eV_per_atom_of_its_element": {"Fe 3d": 0.71, "Ir 5d": 0.55, "Si 3p": 0.2}}, "ground_state": {"method": "r²SCAN", "program": "our DFT code", "energy_above_hull_meV_per_atom": 11, "magnetic_order": "ferromagnetic"}, "notes_on_the_results": {"notes": ["Within 1.5 eV of the Fermi level the density of states, per eV and atom and averaged over about 0.1 eV, is highest (1.50) at the lower end of that range. Within 1.5 eV of the Fermi level it is lowest (0.21) at +0.70 eV."]}, "run_times": {"this_property": ["Our DFT code, r²SCAN single point with density of states (8 atoms, 486 k-points, 3,072-point k-mesh for the density of states, spin-polarised): 53 s on 16 vCPUs (AMD EPYC)."]}}